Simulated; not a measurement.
{"formula": "Y4Al2O9", "space_group": "P2_1/c", "property": "Seebeck coefficient against doping and temperature", "of": {"carriers": "electrons"}, "method": {"name": "Boltzmann equation at a constant relaxation time, on r²SCAN's bands with spin–orbit coupling", "program": "The DFT code and BoltzTraP2 26.3.1", "known_error": "In our only tests with gaps over 1 eV in r²SCAN, on three oxides and TiCoSb, whose gaps reach 2.2 eV, it fell short of all 14 measured coefficients, typically by a third. Our checks add no k-points between the lines that a note describes, so a value can occasionally be off by several times what they show, above all where many bands cross near an edge, as in a supercell."}, "notes": ["Each mass is that of one parabolic band with as many electrons and the same conductivity or Seebeck coefficient.", "The values without an axis are for grains of all orientations side by side. In so low a symmetry the axes are the conductivity's principal ones, which are found anew at each doping and temperature.", "While one sign of carrier conducts, the coefficient depends on how the relaxation time changes with energy, and not on its length. The second set of values has scattering in proportion to the density of states, which in doped crystals missed measurements by more, nearly always falling short, and sometimes had the wrong sign.", "The highest power factor is sought among the dopings of 10¹⁷ to 10²¹ per cm³ that give the coefficient the carriers' own sign, and leave the Fermi level within 0.5 eV of the gap.", "Doping only moves the Fermi level in the static crystal's bands, which is crude at 10²¹ per cm³. Phonon drag and polarons are left out, and whether the crystal can be so doped or so heated isn't calculated.", "The remaining notes are on the crystal's structure and ground state.", "The gap in r²SCAN is typically 20 to 30% too narrow, by our tests."], "caution": "Some of these results are doubtful; see the notes after them.", "structure": {"cell": {"a": 7.347, "b": 10.415, "c": 11.135, "beta": 108.35}, "sites": [["Y", "4e", 0.0852, 0.117, 0.4117], ["Y", "4e", 0.2321, 0.6118, 0.7131], ["Y", "4e", 0.2764, 0.0941, 0.8051], ["Y", "4e", 0.4092, 0.6326, 0.0587], ["Al", "4e", 0.0883, 0.6801, 0.3842], ["Al", "4e", 0.4551, 0.1748, 0.1243], ["O", "4e", 0.0258, 0.5244, 0.3293], ["O", "4e", 0.0332, 0.2286, 0.7477], ["O", "4e", 0.1134, 0.7366, 0.5366], ["O", "4e", 0.1891, 0.0033, 0.6064], ["O", "4e", 0.3185, 0.7228, 0.3824], ["O", "4e", 0.3218, 0.2366, 0.9779], ["O", "4e", 0.3334, 0.0002, 0.3911], ["O", "4e", 0.4329, 0.0104, 0.1414], ["O", "4e", 0.4759, 0.2418, 0.7659]], "relaxed_in": "r²SCAN", "starting_structure": "a calculated one from the Materials Project"}, "values": {"net_doping_per_cm3": [1e+18, 1e+19, 1e+20, 1e+21], "seebeck_coefficient_microvolt_per_K": {"300 K": [-404, -213, -69, null], "600 K": [-495, -299, -125, null], "900 K": [-548, -351, -166, null]}, "seebeck_coefficient_with_scattering_by_density_of_states_microvolt_per_K": {"300 K": [-357, -170, -41, null], "600 K": [-444, -249, -82, null], "900 K": [-494, -297, -116, null]}, "seebeck_coefficient_by_axis_microvolt_per_K": {"best conducting": {"300 K": [-404, -214, -70, null], "600 K": [-496, -300, -127, null], "900 K": [-551, -354, -170, null]}, "second": {"300 K": [-403, -213, -69, null], "600 K": [-495, -299, -126, null], "900 K": [-548, -351, -166, null]}, "third": {"300 K": [-403, -212, -68, null], "600 K": [-493, -297, -123, null], "900 K": [-545, -348, -163, null]}}, "conductivity_over_relaxation_time_1e18_per_ohm_m_s": {"300 K": [0.055, 0.54, 5.1, null], "600 K": [0.052, 0.52, 4.9, null], "900 K": [0.049, 0.48, 4.6, null]}, "conductivity_over_relaxation_time_by_axis_1e18_per_ohm_m_s": {"best conducting": {"300 K": [0.057, 0.57, 5.3, null], "600 K": [0.055, 0.54, 5.2, null], "900 K": [0.052, 0.51, 4.9, null]}, "second": {"300 K": [0.055, 0.54, 5.0, null], "600 K": [0.052, 0.52, 4.9, null], "900 K": [0.049, 0.48, 4.6, null]}, "third": {"300 K": [0.052, 0.52, 4.8, null], "600 K": [0.049, 0.49, 4.6, null], "900 K": [0.046, 0.45, 4.2, null]}}, "fermi_level_above_the_conduction_band_bottom_eV": {"300 K": [-0.06, 0.01, 0.15, null], "600 K": [-0.17, -0.04, 0.13, null], "900 K": [-0.3, -0.12, 0.1, null]}, "conductivity_mass_in_electron_masses": {"300 K": [0.51, 0.52, 0.56, null], "600 K": [0.54, 0.55, 0.58, null], "900 K": [0.58, 0.58, 0.62, null]}, "seebeck_mass_in_electron_masses": {"300 K": [0.5, 0.5, 0.51, null], "600 K": [0.5, 0.51, 0.51, null], "900 K": [0.51, 0.51, 0.51, null]}, "highest_power_factor_over_relaxation_time_1e10_W_per_m_K2_s": {"300 K": 2.9, "600 K": 7.7, "900 K": 13}, "doping_at_that_power_factor_per_cm3": {"300 K": 3e+19, "600 K": 8e+19, "900 K": 1e+20}, "seebeck_coefficient_at_that_power_factor_microvolt_per_K": {"300 K": -135, "600 K": -140, "900 K": -150}, "gap_of_these_bands_eV": 5.15}, "ground_state": {"method": "r²SCAN", "program": "dft", "energy_above_hull_meV_per_atom": 22, "magnetic_order": "none"}, "notes_on_the_results": {"notes": ["The bands have a gap of 5.15 eV, against a gap of 5.15 eV without spin–orbit coupling.", "Within 0.3 eV of their bottom, the conduction bands have minima at Γ (one valley).", "The sums count the calculated bands' states within 1.2 eV of the band edges, with BoltzTraP2's limit on the Fermi function's argument (fd._FD_XMAX) set to 60. For the second set, our script finds the mean squared velocity at each energy in bins of 0.005 meV, on up to eight randomly shifted k-meshes.", "BoltzTraP2 interpolated the bands from 258 k-points that symmetry leaves distinct, and misses further points near the edges by about 3 meV. The crystal's lattice planes lie up to 10.6 Å apart, so each k-point near a band edge was put on a line of 12 across the zone, at right angles to those planes. As a check, the sums were repeated with lines of half as many, and with a Fourier series that is smoother from one line to the next, each time with other random shifts. That changes the given tables of Seebeck coefficients and conductivities by 4% or less, with a coefficient's size taken as at least 86 μV/K and at most 500.", "A null Seebeck coefficient at one doping is where the Fermi level would lie over 0.5 eV beyond the gap, which wasn't calculated."]}, "run_times": {"this_property": ["r²SCAN+SOC single point with band energies, 3 runs (60 atoms, 12 k-points): from 57 s (bands at 20 k-points) to 3.4 min (bands at 71 k-points) on 16 vCPUs (AMD EPYC), summing to 6.2 min.", "r²SCAN+SOC single point with band energies, 2 runs (60 atoms, 12 k-points): 5.2 min (bands at 94 k-points) and 8.5 min (bands at 93 k-points) on 16 vCPUs (Intel Xeon).", "BoltzTraP2, band interpolation and Boltzmann transport, 3 runs (60 atoms, 51 bands): from 42 s to 48 s (both of those: 258 irreducible k-points) on 4 vCPUs (AMD EPYC), summing to 2.2 min.", "BoltzTraP2, band interpolation and search for valleys (60 atoms, 51 bands, 77 irreducible k-points): 2 s on 4 vCPUs (Intel Xeon).", "Together these used 5.5 vCPU-hours."]}}